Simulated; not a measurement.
{"formula": "La2Rh3CuAl4", "space_group": "P-4m2", "property": "optical response and colour of a metal", "method": {"name": "r²SCAN", "program": "dft", "known_error": "In our tests on 21 metals, its reflectance near 633 nm missed the measured one by 4 percentage points in the median, but by 19 to 28 in copper, TiN and AuAl₂, and in an earlier test by 38 in VN."}, "notes": ["The spectrum is that of independent particles, without local fields or spin–orbit coupling. The free electrons' damping isn't calculated, but taken as 0.1 eV. The transitions between bands are smeared by 0.1 eV, and their lifetimes, which would smooth peaks and dips, are left out.", "A reflectance is a flat surface's at normal incidence, and the colour is that of its mirror reflection in daylight. They and ε are means over polarisations. The film is free-standing and has that mean ε, and the sunlight is AM1.5G. The sphere is far smaller than the wavelength, and a value for a range is a mean over photon energy. The dip is the lowest clear local minimum from 390 to 750 nm, and its place is only rough.", "r²SCAN misplaces the f levels of La, so the transitions from or to them are unreliable.", "The lowest plasmon is taken as the first energy at which ε₁ rises through zero with an ε₂ under 2, or under 5 if that zero is sharp. The strongest peak of energy loss can lie far higher. Over 8 eV ε₁ often grazes zero, so the plasmon can be many eV wide, and another zero could have counted. Its energy hasn't been tested against measurement."], "values": {"unscreened_plasma_energy_of_free_electrons_eV": 4.29, "least_unscreened_plasma_energy_over_polarisations_eV": 3.06, "polarisation_of_plasmon_and_onset": "across c", "lowest_plasmon_eV": 13.82, "interband_onset_eV": null, "reflectance_percent": {"450 nm": 58, "550 nm": 55, "633 nm": 55, "650 nm": 57}, "permittivity_at_633_nm": {"ε1": -4.4, "ε2": 15}, "dip_in_reflectance": {"wavelength_nm": 580, "reflectance_percent": 51}, "interband_ε2": {"0.5 eV": 80, "0.75 eV": 49, "1 eV": 39, "1.25 eV": 27, "1.5 eV": 20, "2 eV": 15, "3 eV": 9.3, "5 eV": 5.6}, "plasmonic_quality_−ε1/ε2_at_633_nm": 0.29, "colour_CIELAB": {"L*": 79, "a*": -2, "b*": -3, "C*": 4}, "sunlight_absorbed_by_an_opaque_piece_percent": 36, "daylight_through_a_10_nm_film_percent": 26, "width_of_hyperbolic_range_eV": 0.0, "absorption_of_a_small_sphere_in_water_um2_per_um3": {"400 to 700 nm": 19, "700 to 1350 nm": 5.4}, "mean_interband_ε2_from_800_to_2500_nm": 39}, "structure": {"cell": {"a": 4.289, "c": 10.253}, "sites": [["La", "2g", 0, 0.5, 0.2441], ["Rh", "1a", 0, 0, 0], ["Rh", "2g", 0, 0.5, 0.631], ["Cu", "1b", 0.5, 0.5, 0], ["Al", "1c", 0.5, 0.5, 0.5], ["Al", "1d", 0, 0, 0.5], ["Al", "2g", 0, 0.5, 0.8814]], "relaxed_in": "r²SCAN", "starting_structure": "a calculated one from the Alexandria database"}, "ground_state": {"method": "r²SCAN", "program": "dft", "energy_above_hull_meV_per_atom": 79, "magnetic_order": "none"}, "notes_on_the_results": {"notes": ["The free electrons' plasma energy is 4.29 eV (4.8 across c and 3.1 along c). The plasmon is given for light polarised across c, where the crystal conducts best. That polarisation's ε₁ first rises through zero at 4.50 eV, but with an ε₂ of 5.4 that is too damped to count as a plasmon. The lowest zero that is sharp, or has little loss, is the plasmon at 13.82 eV.", "For light polarised across c, the ε₂ of the transitions between bands is already over 1 at 0.3 eV, the lowest energy that is looked at, so no onset is given. A clear window, in which it stays under 1 just above the plasmon, is looked for only where the plasmon lies under 5 eV.", "At 633 nm, by axis, ε is −5.5 + 17i across c and −2.2 + 11i along c. Depending on the polarisation, it reflects 58% across c and 48% along c, a contrast of 10 points.", "The absorption of a small sphere of it in water has no strong, clear peak between 0.5 and 5 eV, but rises to 81 μm² per μm³ by 5 eV. The sphere's plasmon needs ε₁ near −3.5 and a small ε₂.", "From 6.68 eV to 7.12 eV, ε₁ is negative for one polarisation and positive for another, and that is the widest of several such stretches. But to count as hyperbolic it has to be larger in size than ε₂ in both, and no such range is 0.05 eV wide. Within that stretch it comes nearest at 6.84 eV, where ε is 0.32 + 4.7i across c and −0.93 + 4.7i along c."]}, "run_times": {"this_property": ["r²SCAN single point with independent-particle optics (10 atoms, 294 k-points, 147-point k-mesh for the optics, 151 bands, k·p interpolation between the k-points): 2.0 min on 4 vCPUs (AMD EPYC)."]}}